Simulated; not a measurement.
{"formula": "La2CuCdAs2O2", "space_group": "P-4m2", "property": "relaxed structure and formation energy", "method": {"name": "r²SCAN", "program": "dft", "known_error": "On compounds other than oxides and halides in our tests, it missed measured formation enthalpies by 0.06 eV per atom and volumes by 1.6% on average. Its competing phases and elements may have used any of our builds. Put on one zero, their energies agreed within 0.13 meV per atom in nine of ten, but about one magnetic run in fifty ended in another state."}, "notes": ["A learned potential took the relaxation's first steps, and DFT finished it. No distortion of lower symmetry was looked for, except any that an order of spins or orbitals brings, so the crystal may be unstable against one.", "The hull is built from a list of measured and predicted phases of these elements, in the same method. Most of those were relaxed by a learned potential and then loosely by DFT, which in a few left the potential's cell as it was.", "In our tests the cohesive energies of 22 transition metals missed by 0.4 eV per atom on average, and a compound carries its elements' errors in proportion.", "The states at the Fermi level are averaged over about 0.1 eV.", "A label such as O1 counts that element's sites, in the structure's order.", "Our list of phases has no other structure of this formula, so none was compared.", "r²SCAN binds monovalent Cu in oxides too weakly against divalent Cu and the metal, by about 0.1 eV for each Cu atom in our test against measurement. So it makes Cu₂O unstable against CuO and Cu, though the real one is stable."], "values": {"formation_energy_eV_per_atom": -1.94, "energy_above_hull_meV_per_atom": 36, "cohesive_energy_eV_per_atom": 4.97, "band_gap_eV": 0.0, "states_at_fermi_level_per_eV_per_atom": 0.22, "unenhanced_sommerfeld_coefficient_mJ_per_K2_per_mol_of_atoms": 0.52, "density_g_per_cm3": 6.73, "volume_Å3_per_atom": 19.6, "magnetic_order": "none", "dimensions_of_bonding": 3, "is_polar": false, "nearest_neighbours_Å": {"La–O": 2.38, "Cd–As": 2.63, "Cu–As": 2.63}, "neighbours": {"La": "4 O at 2.38 Å and 4 As at 3.41 Å [LaO₄As₄ square antiprism]", "Cu": "4 As at 2.63 Å and 4 Cd at 2.90 Å [CuAs₄ tetrahedron, angles 102 to 113°]", "Cd": "4 As at 2.63 Å and 4 Cu at 2.90 Å [CdAs₄ tetrahedron, angles 102 to 113°]", "As": "2 Cu at 2.63 Å, 2 Cd at 2.63 Å and 4 La at 3.41 Å", "O1": "4 La at 2.38 Å", "O2": "4 La at 2.38 Å"}, "shortest_distances_of_other_pairs_Å": {"La–La": 3.78}, "lowest_mixture_of_other_formulas": [{"formula": "LaCdAsO", "space_group": "P4/nmm", "share_of_atoms": 0.5, "formation_energy_eV_per_atom": -2.017, "structure_is_from": "Alexandria"}, {"formula": "LaCuAsO", "space_group": "P4/nmm", "share_of_atoms": 0.5, "formation_energy_eV_per_atom": -1.935, "structure_is_from": "OQMD"}], "energy_above_that_mixture_meV_per_atom": 36}, "structure": {"cell": {"a": 4.096, "c": 9.344}, "sites": [["La", "2g", 0, 0.5, 0.3699], ["Cu", "1a", 0, 0, 0], ["Cd", "1b", 0.5, 0.5, 0], ["As", "2g", 0, 0.5, 0.8232], ["O", "1c", 0.5, 0.5, 0.5], ["O", "1d", 0, 0, 0.5]], "relaxed_in": "r²SCAN", "before_relaxation": {"source": "a calculated one from the Open Quantum Materials Database", "space_group": "P-4m2", "cell": {"a": 4.123, "c": 9.149}, "sites": [["La", "2g", 0, 0.5, 0.3684], ["Cu", "1a", 0, 0, 0], ["Cd", "1b", 0.5, 0.5, 0], ["As", "2g", 0, 0.5, 0.8177], ["O", "1c", 0.5, 0.5, 0.5], ["O", "1d", 0, 0, 0.5]]}}, "notes_on_the_results": {"notes": ["Through its 4 As and 4 O, La shares faces with 4 La, edges with 4 La, 2 Cu and 2 Cd, and corners with 4 La, 4 Cu and 4 Cd. Through its 4 As, Cu shares edges with 4 La and 4 Cd, and corners with 8 La and 4 Cu (Cu–As–Cu 102°). Through its 4 As, Cd shares edges with 4 La and 4 Cu, and corners with 8 La and 4 Cd (Cd–As–Cd 102°).", "The formation energy is relative to double hcp La, fcc Cu, hcp Cd, black As (not its usual form) and O₂ molecules.", "No lower state came from starting with parallel spins."]}, "run_times": {"relaxation_and_ground_state": ["The learned potential PET-MAD, first guess at the structure, which DFT may not use (8 atoms): 14 s on 4 vCPUs (AMD EPYC).", "r²SCAN single point, 5 runs (8 atoms): from 8 s (196 k-points, light settings) to 25 s (196 k-points, spin-polarised, light settings) on 4 vCPUs, summing to 70 s.", "r²SCAN relaxation (8 atoms, 256 k-points, 6 steps): 25 s on 4 vCPUs (Intel Xeon).", "r²SCAN single point with band energies (8 atoms, 294 k-points, bands at 148 k-points): 27 s on 4 vCPUs (Intel Xeon).", "Together these used 9.1 vCPU-minutes."]}}